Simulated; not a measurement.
{"material": "amorphous As₃₅Sb₃₁Se₂₁Te₁₃", "nominal_atomic_percent": {"As": 35.0, "Sb": 31.0, "Se": 21.0, "Te": 13.0}, "how_its_cells_were_made": "A learned potential (a NEP) cooled 6 melts of about 100 atoms (starting temperature 1200 K) at 0.7 K/ps, under 0.3 GPa, and another, PET-MAD, annealed them. VASP, in r²SCAN+rVV10 without spin, then relaxed each glass's atoms and volume at 0 K. The melts were cooled under a load, which was chosen to bring six trial glasses near their measured densities. So fast a quench leaves more disorder than a real glass has, and the composition may really crystallise or unmix.", "cell": "Number 4 of 6. One cell's values scatter about the glass's.", "atoms_in_the_cell": {"As": 35, "Sb": 31, "Se": 21, "Te": 13}, "structure": {"method": "A learned potential's quench, last relaxed in r²SCAN+rVV10 by our DFT code.", "cubic_cell_side_angstrom": 14.403, "positions_angstrom": {"As": [[0.77, 13.95, 3.99], [0.03, 14.23, 0.68], [12.78, 3.38, 0.29], [8.38, 12.46, 12.52], [14.13, 7.71, 6.89], [2.76, 4.4, 14.1], [5.06, 2.79, 11.63], [7.21, 0.62, 3.56], [13.51, 1.47, 13.38], [3.11, 6.15, 10.44], [9.35, 4.19, 2.16], [5.98, 2.65, 1.07], [9.65, 3.13, 4.38], [10.52, 11.39, 11.73], [12.47, 9.53, 7.41], [13.15, 7.66, 4.62], [12.39, 14.25, 9.65], [3.19, 2.02, 3.8], [14.32, 9.41, 3.33], [9.79, 1.71, 11.55], [6.81, 13.66, 5.55], [9.08, 3.18, 13.37], [1.17, 2.83, 2.38], [4.61, 8.23, 5.76], [10.59, 2.48, 0.81], [13.87, 11.43, 6.58], [7.27, 2.64, 4.97], [13.12, 10.23, 9.78], [2.99, 11.2, 11.43], [0.61, 0.47, 6.3], [13.75, 1.14, 2.66], [4.9, 0.81, 6.27], [2.08, 2.07, 0.21], [5.15, 4.17, 13.69], [11.51, 3.21, 10.58]], "Sb": [[2.83, 6.25, 6.18], [4.64, 13.24, 10.64], [10.34, 7.87, 13.48], [7.16, 11.18, 4.24], [9.95, 0.62, 3.32], [14.05, 5.54, 3.09], [7.05, 8.96, 0.67], [7.26, 7.11, 6.24], [14.0, 10.62, 13.8], [1.2, 3.13, 6.09], [12.38, 1.38, 7.39], [2.51, 3.8, 11.46], [12.56, 6.76, 10.45], [8.26, 0.82, 7.29], [4.07, 0.83, 1.53], [7.22, 10.12, 9.11], [2.9, 13.65, 7.2], [13.12, 12.03, 4.09], [1.61, 10.07, 5.76], [9.1, 12.42, 0.74], [0.05, 12.56, 9.23], [2.19, 8.49, 1.81], [1.54, 7.37, 12.26], [5.58, 6.51, 11.47], [4.47, 9.49, 3.4], [12.85, 5.43, 7.81], [10.67, 12.25, 9.13], [4.21, 11.52, 13.82], [5.08, 4.05, 3.88], [3.57, 9.51, 7.87], [10.29, 7.69, 3.88]], "Se": [[13.33, 3.74, 4.92], [11.11, 5.81, 2.13], [13.99, 5.61, 12.3], [6.23, 7.71, 9.14], [12.7, 12.49, 0.76], [5.13, 11.54, 7.97], [4.41, 14.08, 13.15], [9.97, 9.86, 0.81], [6.42, 4.28, 10.35], [0.43, 3.79, 8.53], [5.91, 1.29, 8.39], [8.32, 13.33, 9.15], [8.06, 6.8, 13.99], [1.66, 11.0, 0.95], [2.83, 0.42, 9.54], [8.22, 9.57, 6.72], [10.45, 5.29, 11.13], [4.73, 4.51, 6.44], [10.47, 2.98, 8.38], [2.32, 5.98, 3.64], [6.7, 12.17, 1.73]], "Te": [[11.27, 0.05, 12.95], [4.39, 8.12, 14.16], [13.16, 8.31, 1.18], [0.83, 8.68, 9.82], [6.69, 10.46, 12.46], [10.9, 13.84, 5.82], [7.43, 1.2, 13.86], [0.95, 12.76, 12.02], [7.4, 7.04, 3.39], [3.21, 11.86, 4.22], [9.89, 11.23, 3.96], [9.69, 9.02, 10.91], [10.09, 6.13, 6.2]]}}, "density": {"method": "The volume that VASP's r²SCAN+rVV10 gave after the learned potential's quench.", "known_error": "It was about 4% under the measured density in 32 chalcogenide glasses and films.", "g_per_cm3": 5.4}, "thermal_conductivity": {"method": "Calculated by the harmonic theory of Allen and Feldman, in r²SCAN+rVV10 without spin, by our plane-wave PAW DFT code. That relaxed the cell's atoms again at its volume, to 0.003 eV/Å, and found its force constants by perturbation theory, at 300 eV and Γ. They were interpolated to 4×4×4 wavevectors, with the long-ranged forces of the Born charges. A mode's diffusivity sums its couplings to the others by the heat flux, and we gave that sum's delta function a Gaussian's standard deviation of 0.34 meV, which is four spacings of the lower half of the modes. The modes have Bose–Einstein statistics, and the structure is frozen at every temperature. Anharmonicity, the long free paths of sound waves, any electrons' heat and a film's interfaces are left out.", "known_error": "It usually reads low, and it failed its check on changes. For about 35 chalcogenide glasses and films at room temperature, it gave a median of about 0.75 of the measured value, and 0.6 to 1.15 for eight in ten. Most bulk selenides read about 0.7, as did Ge₂Sb₂Te₅, the best-measured film, while one laboratory's films and two Te-rich glasses mostly read high. It followed the changes among bulk Ge–Ga–Se glasses, but among like tellurides it did worse than assuming none. Other temperatures are unchecked, and many such glasses soften or crystallise below 600 K.", "at_300_k_w_per_m_k": 0.172, "along_x_y_and_z_at_300_k_w_per_m_k": [0.184, 0.156, 0.176], "by_temperature_w_per_m_k": {"100 K": 0.159, "150 K": 0.167, "200 K": 0.17, "250 K": 0.171, "300 K": 0.172, "400 K": 0.173, "500 K": 0.173, "600 K": 0.174}, "notes_on_the_results": {"cautions": ["It had an imaginary mode of 2.9 cm⁻¹ at Γ, and was pushed along that and relaxed again."]}}, "dielectric_response": {"method": "Perturbation theory in r²SCAN+rVV10 by our DFT code, on one shifted k-point, with the ions' part from the harmonic modes at Γ. One soft mode can dominate that part in a cell.", "known_error": "These weren't checked against measurements, and defect levels in a quenched cell's gap can inflate them. In 99 chalcogenide cells the electronic constant was a median 6% above that of a method in VASP, and the static one 9%. In this cell, the program warned that the k-points may be too few for this response.", "electronic_dielectric_constant": 17.9, "static_dielectric_constant": 38.6, "mean_born_charges_e": {"As": -0.29, "Sb": 2.77, "Se": -2.31, "Te": -2.09}}, "run_times": ["r²SCAN+rVV10 relaxation, perturbation theory with a field and Allen–Feldman sums in our DFT code (100 atoms): 2,075 s on 16 vCPUs (AMD EPYC)."]}